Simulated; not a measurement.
{"material": "amorphous SiO₂/largely crystalline HfO₂ with an oxide layer of 75% Dy and 25% Ba", "family": "dipole layers between amorphous silica and largely crystalline hafnia", "design": {"dopant": "Dy", "codopant": "Ba", "share": 25}, "added_cations_1e14_per_cm2": {"Ba": 1.81, "Dy": 5.44}, "method": "Learned potentials made this structure. NEP89 quenched the two films, and PET-MAD relaxed them, and then, with every mass set to 25 u, melted the middle of the stack at 5000 K, held it at 3200 K for 4.5 ps, cooled it to 1400 K in 9 ps and then to 100 K, and relaxed it. r²SCAN in our DFT code at 500 eV (PAW, Γ point, dipole correction) then relaxed it for up to 12 steps, towards 0.12 eV/Å. Atoms tagged 0 stayed where the potentials put them, and those tagged 2 moved as one body. The undoped stacks' and crystalline oxides' values were calculated beforehand in our DFT code, with the same PAW files. A threshold shift is the vacuum step of a blank, which is the same stack with a layer of HfO₂, less this stack's. The learned potential is poor for open 4f shells, so it melted Y in place of Dy, and only the DFT relaxation tells the two apart. There Dy is trivalent, with its 4f electrons held in the core, so their levels are left out of the gap.", "check_against_measurements": "This method missed its check: for six elements, differences between mean shifts were 0.32 V off, where 0.25 was allowed and predicting no change gives 0.44. That supports a large change's direction, and not its size. The other quantities are unchecked. No measured shift was compared for Ba. Measured with Dy alone, in other stacks: about −0.25 V from a 1 nm cap, of which an unknown share reached the interface (Van Elshocht et al., Journal of Vacuum Science and Technology B 27, 209, 2009).", "limits": "There is no silicon channel, gate metal or fixed charge, and the layer was put at the interface by hand. The potentials have no explicit long-range electrostatics. PET-MAD's energies favour large dipoles more than r²SCAN's do, so it probably exaggerates differences between layers. The slab's free faces can set its gap. The melt's height is fixed by an assumed volume for each oxide, which the added thickness mostly repeats.", "note": "This is one small glass. Its step scatters from glass to glass by 0.6 to 1.2 V, depending on the layer, so only the mean of many is a prediction. A state's shares are as our DFT code divides it among the atoms, and another division would give other shares.", "caution": "Some of these results are doubtful; see the notes after them.", "zero_of_the_shifts": "The blank only adds HfO₂ to HfO₂, which should shift nothing, yet its vacuum step lies 0.26 ± 0.05 V from that of the stack with no layer, for an unknown cause. So the zero of these shifts is unsure by about that much, and those from the blank were mostly more negative than the measured ones.", "threshold_shift_of_all_cells_V": {"mean": -0.667, "standard_error": 0.075, "cells": 128, "mean_from_the_stack_with_no_layer": -0.402}, "r2SCAN": {"vacuum_step_hafnia_less_silica_eV": -0.968, "slab_gap_eV": 4.463, "highest_filled_state_shares": {"Si": 0.03, "O": 0.95, "Hf": 0.01, "Dy": 0.0, "Ba": 0.01}, "lowest_empty_state_shares": {"Si": 0.0, "O": 0.4, "Hf": 0.59, "Dy": 0.01, "Ba": 0.0}, "threshold_shift_V": -0.56, "largest_force_left_eV_per_angstrom": 0.094, "dopants": {"Ba": {"effective_coordination_number": 4.99, "oxygen_bond_angstrom": 2.748, "share_of_its_oxygens_on_Si": 0.75, "share_of_its_oxygens_on_Hf": 0.33}, "Dy": {"effective_coordination_number": 5.77, "oxygen_bond_angstrom": 2.287, "share_of_its_oxygens_on_Si": 0.29, "share_of_its_oxygens_on_Hf": 0.71}}, "Si_O_Si_bridges": 43, "oxygens_on_one_Si": 10, "O_O_bonds": 0}, "structure_from_the_learned_potentials": {"cell_angstrom": [10.5, 10.5, 29.0], "elements": "Si O O O O O O O O O Si O Si O O Si Si Si O O O O Si O O O O O Si O O Si O O O Si Si O O O O O O O O Si O Si O O Si Si Si O Si Si Si Si O O Si O O Si O O O Si O O Si O O O Hf Hf Hf O O Hf Hf O O O O Hf O O O Hf O O Hf O O O Hf O O Hf Hf Hf O Hf O O O O Hf O Hf O O O Hf Hf O O O O Hf O Hf O Hf O O O O Hf O O O O O O O Hf O O O O Hf Hf Dy O Dy O O Dy O O O O O O Ba Ba O O Dy Dy Dy", "tags": "1011111110001011000010010010010011111100010010001011111110001100110001112112111111112222111212121212212112212222211121222121221212221121112112221111111111111111111", "positions_angstrom": [[6.699, 4.238, 11.363], [1.604, 3.578, 8.459], [9.189, 1.471, 9.534], [10.013, 3.956, 9.963], [7.602, 5.548, 11.796], [7.904, 9.769, 9.762], [7.822, 10.478, 12.389], [5.689, 4.708, 10.185], [5.502, 10.169, 11.221], [5.848, 6.997, 8.822], [1.526, 3.075, 6.926], [8.261, 9.441, 5.195], [9.128, 2.727, 10.596], [1.726, 1.472, 6.861], [9.694, 7.083, 11.941], [0.473, 7.922, 12.507], [8.939, 3.014, 5.841], [4.393, 4.19, 6.868], [9.164, 0.213, 7.318], [5.529, 4.785, 5.81], [3.892, 1.827, 11.697], [5.599, 0.946, 6.024], [9.341, 0.075, 5.7], [8.269, 8.846, 14.419], [7.541, 5.536, 7.379], [2.897, 3.779, 6.263], [1.734, 1.961, 13.169], [0.413, 10.182, 5.439], [8.28, 0.438, 8.639], [1.636, 4.352, 15.285], [4.138, 5.215, 8.101], [7.196, 8.347, 5.827], [1.352, 5.826, 9.76], [7.172, 8.098, 11.584], [2.902, 7.957, 9.024], [8.968, 9.956, 13.499], [2.963, 9.524, 8.686], [6.057, 3.664, 12.68], [1.435, 9.415, 7.679], [3.192, 10.084, 5.79], [8.231, 4.339, 5.138], [10.37, 9.455, 12.702], [5.116, 2.912, 7.564], [6.744, 0.899, 8.353], [8.385, 6.82, 9.595], [7.1, 5.345, 5.82], [7.702, 2.66, 6.865], [7.386, 6.855, 8.323], [3.011, 10.359, 10.09], [7.171, 6.848, 5.14], [1.086, 4.224, 9.821], [4.864, 5.825, 9.418], [2.703, 2.85, 12.236], [7.578, 3.162, 10.538], [3.904, 0.195, 11.443], [8.254, 6.884, 11.216], [7.077, 9.686, 11.153], [1.708, 10.411, 6.422], [7.702, 8.119, 7.357], [9.097, 1.572, 5.049], [3.148, 4.58, 14.648], [3.641, 6.06, 15.165], [4.488, 10.1, 8.019], [6.295, 1.896, 7.162], [1.66, 7.831, 11.385], [3.371, 9.982, 12.787], [5.653, 8.899, 5.845], [4.717, 10.113, 6.41], [10.487, 3.394, 6.352], [1.933, 3.515, 10.988], [2.372, 6.983, 10.208], [3.822, 6.333, 10.587], [4.72, 5.918, 23.95], [1.125, 5.776, 20.219], [5.11, 2.484, 18.471], [6.159, 9.422, 22.424], [7.96, 4.753, 16.501], [6.303, 2.564, 20.171], [3.62, 6.038, 19.637], [10.266, 2.381, 18.831], [2.596, 7.757, 19.566], [1.245, 0.91, 18.346], [8.872, 2.53, 20.191], [6.414, 5.805, 20.336], [2.278, 5.92, 23.899], [0.908, 2.421, 22.418], [9.971, 9.42, 23.95], [5.044, 0.671, 22.132], [6.655, 6.112, 15.894], [2.392, 2.841, 16.654], [9.243, 0.726, 18.266], [10.293, 7.671, 22.136], [4.393, 9.782, 17.211], [5.045, 7.67, 22.137], [6.375, 7.433, 18.153], [10.294, 4.171, 22.134], [0.024, 9.62, 18.206], [2.278, 2.421, 23.892], [1.026, 7.484, 18.225], [8.824, 4.169, 23.527], [6.162, 2.42, 22.429], [7.662, 4.191, 19.836], [9.971, 5.92, 23.95], [7.411, 7.587, 19.8], [5.968, 0.704, 18.113], [5.044, 4.169, 22.136], [2.32, 0.668, 21.937], [8.871, 5.985, 19.756], [0.91, 5.921, 22.424], [2.278, 9.424, 23.897], [3.572, 4.168, 23.525], [7.529, 2.423, 23.906], [7.572, 4.166, 21.943], [9.12, 4.007, 18.148], [2.597, 4.278, 19.802], [10.369, 5.754, 18.521], [7.572, 0.676, 21.943], [1.14, 2.484, 20.342], [7.571, 7.67, 21.942], [4.719, 9.42, 23.948], [3.572, 0.669, 23.522], [1.123, 9.428, 20.143], [6.158, 5.919, 22.426], [6.511, 4.069, 17.947], [3.573, 7.669, 23.526], [7.529, 9.424, 23.897], [6.523, 9.314, 20.354], [2.322, 4.172, 21.938], [5.828, 9.21, 16.012], [8.824, 7.67, 23.526], [9.972, 2.419, 23.947], [10.293, 0.67, 22.132], [3.556, 7.782, 17.613], [9.332, 6.245, 16.789], [4.72, 2.418, 23.951], [3.669, 2.377, 19.923], [3.698, 1.345, 17.307], [2.5, 0.704, 19.873], [7.529, 5.921, 23.899], [3.077, 9.483, 15.651], [1.182, 3.986, 18.19], [2.322, 7.67, 21.942], [0.909, 9.42, 22.422], [8.825, 0.67, 23.527], [10.284, 2.774, 14.11], [8.773, 8.638, 18.588], [1.514, 10.495, 14.348], [3.748, 4.036, 18.009], [3.96, 3.358, 15.412], [4.905, 5.986, 17.468], [9.567, 0.71, 14.3], [9.576, 2.549, 12.116], [3.194, 4.2, 13.066], [1.124, 1.722, 15.726], [0.392, 9.275, 16.337], [1.179, 7.661, 13.929], [6.3, 1.928, 14.129], [4.962, 8.058, 13.759], [3.603, 9.619, 19.298], [8.405, 3.484, 15.145], [7.728, 8.09, 16.42], [1.861, 7.618, 16.008], [7.528, 0.616, 19.67]]}, "structure_after_r2SCAN": {"cell_angstrom": [10.5, 10.5, 29.0], "elements": "Si O O O O O O O O O Si O Si O O Si Si Si O O O O Si O O O O O Si O O Si O O O Si Si O O O O O O O O Si O Si O O Si Si Si O Si Si Si Si O O Si O O Si O O O Si O O Si O O O Hf Hf Hf O O Hf Hf O O O O Hf O O O Hf O O Hf O O O Hf O O Hf Hf Hf O Hf O O O O Hf O Hf O O O Hf Hf O O O O Hf O Hf O Hf O O O O Hf O O O O O O O Hf O O O O Hf Hf Dy O Dy O O Dy O O O O O O Ba Ba O O Dy Dy Dy", "tags": "1011111110001011000010010010010011111100010010001011111110001100110001112112111111112222111212121212212112212222211121222121221212221121112112221111111111111111111", "positions_angstrom": [[6.679, 4.252, 11.396], [1.604, 3.578, 8.459], [9.144, 1.494, 9.511], [9.976, 3.897, 10.078], [7.719, 5.455, 11.757], [7.967, 9.71, 9.698], [8.002, 10.253, 12.333], [5.875, 4.668, 10.041], [5.628, 10.04, 11.19], [5.848, 6.997, 8.822], [1.526, 3.075, 6.926], [8.261, 9.441, 5.195], [9.141, 2.615, 10.696], [1.726, 1.472, 6.861], [9.816, 6.917, 11.77], [0.615, 7.689, 12.344], [8.939, 3.014, 5.841], [4.393, 4.19, 6.868], [9.164, 0.213, 7.318], [5.529, 4.785, 5.81], [3.984, 1.577, 11.628], [5.599, 0.946, 6.024], [9.341, 0.075, 5.7], [8.426, 8.434, 14.217], [7.541, 5.536, 7.379], [2.897, 3.779, 6.263], [1.87, 1.578, 13.149], [0.413, 10.182, 5.439], [8.28, 0.438, 8.639], [1.854, 3.982, 15.138], [4.138, 5.215, 8.101], [7.196, 8.347, 5.827], [1.486, 5.604, 9.962], [7.252, 7.948, 11.471], [2.914, 7.787, 8.847], [9.108, 9.651, 13.451], [2.975, 9.398, 8.637], [5.823, 3.962, 12.676], [1.435, 9.415, 7.679], [3.192, 10.084, 5.79], [8.231, 4.339, 5.138], [10.554, 9.199, 12.695], [5.116, 2.912, 7.564], [6.744, 0.899, 8.353], [8.455, 6.737, 9.515], [7.1, 5.345, 5.82], [7.702, 2.66, 6.865], [7.386, 6.855, 8.323], [3.066, 10.118, 10.089], [7.171, 6.848, 5.14], [1.072, 4.038, 9.882], [4.936, 5.777, 9.388], [2.692, 2.492, 12.11], [7.556, 2.956, 10.933], [3.998, -0.064, 11.41], [8.359, 6.766, 11.127], [7.187, 9.542, 11.101], [1.708, 10.411, 6.422], [7.702, 8.119, 7.357], [9.097, 1.572, 5.049], [3.307, 4.207, 14.361], [3.845, 5.642, 14.9], [4.488, 10.1, 8.019], [6.295, 1.896, 7.162], [1.723, 7.837, 11.164], [3.509, 9.681, 12.729], [5.653, 8.899, 5.845], [4.717, 10.113, 6.41], [10.487, 3.394, 6.352], [1.833, 3.015, 10.859], [2.459, 6.87, 10.12], [3.936, 6.312, 10.574], [4.927, 5.163, 23.596], [1.318, 5.055, 19.878], [5.34, 1.798, 18.134], [6.366, 8.666, 22.069], [8.109, 4.172, 16.21], [6.527, 1.824, 19.826], [3.813, 5.358, 19.312], [10.512, 1.627, 18.377], [2.789, 7.075, 19.24], [1.45, 0.074, 18.038], [9.111, 1.798, 19.749], [6.632, 5.049, 19.981], [2.485, 5.165, 23.544], [1.116, 1.665, 22.064], [10.178, 8.665, 23.596], [5.251, -0.084, 21.778], [6.825, 5.53, 15.601], [2.704, 2.385, 16.343], [9.437, -0.016, 17.894], [10.5, 6.915, 21.781], [4.57, 9.144, 16.911], [5.252, 6.914, 21.782], [6.542, 6.764, 17.851], [10.501, 3.416, 21.78], [0.209, 8.882, 17.905], [2.485, 1.666, 23.537], [1.208, 6.793, 17.884], [9.032, 3.414, 23.173], [6.369, 1.665, 22.074], [7.904, 3.452, 19.479], [10.178, 5.165, 23.595], [7.61, 6.851, 19.466], [6.132, -0.01, 17.797], [5.251, 3.414, 21.781], [2.527, -0.087, 21.582], [9.079, 5.24, 19.382], [1.117, 5.166, 22.07], [2.486, 8.669, 23.542], [3.779, 3.413, 23.17], [7.736, 1.668, 23.552], [7.779, 3.411, 21.589], [9.384, 3.296, 17.721], [2.821, 3.598, 19.488], [10.59, 5.033, 18.156], [7.779, -0.08, 21.589], [1.33, 1.728, 19.967], [7.778, 6.915, 21.588], [4.926, 8.664, 23.593], [3.779, -0.087, 23.167], [1.336, 8.658, 19.836], [6.366, 5.164, 22.071], [6.736, 3.359, 17.611], [3.78, 6.913, 23.171], [7.736, 8.668, 23.542], [6.728, 8.58, 20.016], [2.529, 3.417, 21.583], [5.945, 8.47, 15.727], [9.031, 6.914, 23.172], [10.18, 1.664, 23.593], [10.5, -0.086, 21.778], [3.722, 7.134, 17.314], [9.52, 5.624, 16.471], [4.927, 1.662, 23.596], [3.871, 1.668, 19.55], [3.935, 0.786, 16.854], [2.694, 0.006, 19.558], [7.736, 5.166, 23.544], [3.196, 8.895, 15.43], [1.452, 3.315, 17.883], [2.529, 6.915, 21.587], [1.116, 8.665, 22.068], [9.032, -0.086, 23.172], [10.432, 2.387, 14.093], [8.935, 7.935, 18.276], [1.634, 10.069, 14.331], [4.012, 3.397, 17.695], [4.167, 2.953, 14.992], [5.075, 5.39, 17.108], [9.706, 0.353, 14.312], [9.758, 2.24, 12.098], [3.102, 3.933, 12.785], [1.182, 1.322, 15.734], [0.555, 8.666, 16.015], [1.359, 7.156, 13.644], [6.368, 1.805, 13.544], [5.081, 7.539, 13.449], [3.82, 8.948, 18.992], [8.422, 3.014, 14.754], [7.896, 7.465, 16.126], [2.03, 7.01, 15.709], [7.738, -0.121, 19.311]]}, "notes_on_the_results": {"known_limit": "Where our DFT code holds a lanthanide's 4f shell in the core, it uses pslibrary's PAW files with an added f projector. That projector was set by agreement with VASP, so a repeat in VASP isn't wholly independent. "}, "run_times": ["melt and quench of 2 cells with the learned potential PET-MAD, 64 runs (163 atoms): 2,041 to 4,757 s each on 4 vCPUs (AMD EPYC, Intel Xeon).", "r²SCAN relaxation in our DFT code, 128 runs (163 atoms): 119 to 1,450 s each on 16 vCPUs (AMD EPYC, Intel Xeon).", "HSE06 single point in our DFT code, 4 runs (163 atoms): 458 to 1,595 s each on 16 vCPUs (AMD EPYC, Intel Xeon)."]}